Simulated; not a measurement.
{"formula": "BaPd5Ag7", "space_group": "Imm2", "property": "optical response and colour of a metal", "method": {"name": "r²SCAN", "program": "dft", "known_error": "In our tests on 21 metals, its reflectance near 633 nm missed the measured one by 4 percentage points in the median, but by 19 to 28 in copper, TiN and AuAl₂, and in an earlier test by 38 in VN."}, "notes": ["The spectrum is that of independent particles, without local fields or spin–orbit coupling. The free electrons' damping isn't calculated, but taken as 0.1 eV. The transitions between bands are smeared by 0.1 eV, and their lifetimes, which would smooth peaks and dips, are left out.", "A reflectance is a flat surface's at normal incidence, and the colour is that of its mirror reflection in daylight. They and ε are means over polarisations. The film is free-standing and has that mean ε, and the sunlight is AM1.5G. The sphere is far smaller than the wavelength, and a value for a range is a mean over photon energy.", "r²SCAN puts the filled d bands of Ag too high, so any transitions from them begin too low, in a true metal by some tenths of an eV.", "The lowest plasmon is taken as the first energy at which ε₁ rises through zero with an ε₂ under 2, or under 5 if that zero is sharp. The strongest peak of energy loss can lie far higher."], "values": {"unscreened_plasma_energy_of_free_electrons_eV": 3.84, "least_unscreened_plasma_energy_over_polarisations_eV": 3.56, "polarisation_of_plasmon_and_onset": "along a", "lowest_plasmon_eV": 7.56, "interband_onset_eV": null, "reflectance_percent": {"450 nm": 48, "550 nm": 52, "633 nm": 56, "650 nm": 57}, "permittivity_at_633_nm": {"ε1": -4.8, "ε2": 13}, "interband_ε2": {"0.5 eV": 64, "0.75 eV": 58, "1 eV": 36, "1.25 eV": 22, "1.5 eV": 16, "2 eV": 13, "3 eV": 9.2, "5 eV": 4.4}, "plasmonic_quality_−ε1/ε2_at_633_nm": 0.36, "colour_CIELAB": {"L*": 77, "a*": 1, "b*": 4, "C*": 4}, "sunlight_absorbed_by_an_opaque_piece_percent": 38, "daylight_through_a_10_nm_film_percent": 34, "width_of_hyperbolic_range_eV": 0.0, "absorption_of_a_small_sphere_in_water_um2_per_um3": {"400 to 700 nm": 24, "700 to 1350 nm": 6.1}, "mean_interband_ε2_from_800_to_2500_nm": 38}, "structure": {"cell": {"a": 5.433, "b": 9.408, "c": 9.387}, "sites": [["Ba", "2a", 0, 0, 0], ["Pd", "2b", 0, 0.5, 0.2783], ["Pd", "8e", 0.2498, 0.2492, 0.757], ["Ag", "2a", 0, 0, 0.3558], ["Ag", "2a", 0, 0, 0.6539], ["Ag", "2b", 0, 0.5, 0.7354], ["Ag", "4d", 0, 0.2748, 0.5063], ["Ag", "4d", 0, 0.3534, 0.0094]], "relaxed_in": "r²SCAN", "starting_structure": "a calculated one from the Alexandria database"}, "ground_state": {"method": "r²SCAN", "program": "dft", "energy_above_hull_meV_per_atom": 25, "magnetic_order": "none"}, "notes_on_the_results": {"notes": ["The free electrons' plasma energy is 3.84 eV (4.1 along a, 3.8 along b and 3.6 along c). The plasmon is given for light polarised along a, where the crystal conducts best. With the transitions between bands, the lowest plasmon lies at 7.56 eV, where that polarisation's ε₁ rises through zero and ε₂, with the free electrons' part, is 1.9. By axis, the lowest plasmons are: 7.56 eV along a, none under 8 eV (a zero at 7.19 eV is too damped) along b and 7.38 eV along c.", "For light polarised along a, the ε₂ of the transitions between bands is already over 1 at 0.3 eV, the lowest energy that is looked at, so no onset is given. A clear window, in which it stays under 1 just above the plasmon, is looked for only where the plasmon lies under 5 eV.", "The absorption of a small sphere of it in water has no strong, clear peak between 0.5 and 5 eV, but rises to 100 μm² per μm³ by 5 eV. The sphere's plasmon needs ε₁ near −3.5 and a small ε₂.", "From 7.19 eV to 7.55 eV, ε₁ is negative for one polarisation and positive for another. But to count as hyperbolic it has to be larger in size than ε₂ in both, and no such range is 0.05 eV wide. Within that stretch it comes nearest at 7.38 eV, where ε is −0.23 + 2.0i along a, 0.23 + 2.1i along b and 0.00 + 2.0i along c."]}, "run_times": {"this_property": ["r²SCAN single point with independent-particle optics (13 atoms, 256 k-points, 128-point k-mesh for the optics, 218 bands, k·p interpolation between the k-points): 3.9 min on 4 vCPUs (AMD EPYC)."]}}